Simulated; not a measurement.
{"property": "core-level binding energies and their shifts (XPS)", "surface": "bare cubic TaN(100), distorted", "species": "thiophene (thiophene), adsorbed whole. 4 of its C are each bonded to 1 Ta of the surface; its S is bonded to 1 Ta of the surface.", "series": ["Core levels after adsorption of aromatic rings on bare cubic TaN(100), distorted, changing the ring", "Core levels after adsorption of thiophene on the bare (100) faces of cubic nitrides and carbides, changing the compound"], "slab": "The slab was cut from the bulk crystal, with 3 atomic layers. The lowest is held at the bulk's places. The best arrangements from annealing with the learned potential PET-MAD-S were at most 0.01 eV lower in DFT. Here its cell has 48 Ta, 48 N, 4 C, S and 4 H in all, on 1.54 nm², which makes 0.65 of the added species per nm². Real cubic TaN has vacancies. This perfect, thin slab distorts, which lifts one top N in four and lowers the energy by about 0.17 eV for each top Ta. That pattern is this cell's, not a measured one, and an adsorbate can change it. The clean face is metastable, as a rearranged form of a slab of 64 atoms lies about 0.9 eV lower in r²SCAN+rVV10.", "definition": "A binding energy is the energy that takes one electron out of that atom's core shell, with the other electrons relaxed and the nuclei held, as in the main line of an X-ray photoelectron spectrum (XPS). It counts from the Fermi level. For a shift from a gas, the clean face's work function is added. A shift is this line less the other, so that a positive one is a higher binding energy. Its initial-state part is the change in the depth of the shell's Kohn–Sham level without a hole, and its final-state part is the rest, which is negative where the hole is better screened. Satellites, multiplets and vibrations are left out.", "method": "Plane-wave PAW DFT in VASP 6.6.1, in r²SCAN, RPBE and PBEsol, all on that one structure, with a cutoff of 450 eV, real-space projectors, Gaussian smearing of 0.15 eV, a Γ-centred 3×3 mesh, and the Coulomb kernel cut off across the vacuum. The PAW files are Ta_pv, N_GW, C, S_GW and H. Each energy is the difference of two self-consistent total energies, with and without the hole (ΔSCF). The hole is spherical and has no spin, and the rest of the core is frozen. The runs have no spin. The electron goes to the Fermi level. Our own classical correction, for a charge and its mirror image with the calculated dipole, takes out the repulsion of the hole's periodic images. Charges are Bader's, from critic2, and count the hole's own. They're only a rough guide to a shift, since a hole makes its atom's basin swell, and the border between two atoms of one element moves easily. So a species' gain of Bader electrons overstates what the hole draws from the slab, most of all where its atom is bonded to the surface. A bond here is a distance within about 0.4 Å of the sum of two covalent radii.", "scale": "The calculation gives only differences, so each functional is made to match one measured line of each element, which no shift depends on: S 2p3/2 at 170.2 eV in H2S gas (as given by Jolly, 1980); C 1s at 290.84 eV in CH4 gas (as given by Wang and Chong, 2025); Ta 4f7/2 at 21.6 eV from the Fermi level in tantalum (as given by the X-Ray Data Booklet); N 1s at 405.52 eV in NH3 gas (as given by Jana and Herbert, 2023).", "known_errors": "Our lab check was on faces of metals, clean and with atoms or small molecules. r²SCAN missed 19 measured shifts of the substrate's own top atoms by 0.07 eV on average, or 20% of their mean size (RPBE by 0.06 eV and PBEsol by 0.06 eV), and by 0.1 at most, and had the right sign in 15 of the 15 of 0.2 eV or more. It missed 34 binding energies by 0.20 eV on average, or 0.05% (RPBE by 0.26 eV and PBEsol by 0.27 eV), and by 0.7 at most. In a change of those from one species or surface to another it missed by 0.29 eV, or 23% of the changes' mean size. That met our own marks. It had no case like this one, with such a species on this sort of substrate, so these values' errors may be larger. The scale of Ta is set in a metallic crystal, and carries over to other materials less well. On such scales r²SCAN's binding energies of gases were off from measurements by -0.1 to +0.1 eV for Sn, -1.2 to -0.3 eV for Ti, -1.1 to -0.3 eV for Cr, +0.3 to +0.4 eV for Fe and +0.2 to +0.9 eV for Co (at most 0.3%), and no other element was tested. A distance between such a line and another element's has that error too, and shifts between like compounds should be surer. On the molecules by which we chose the PAW files, r²SCAN's shifts differed on average from those of all-electron PySCF, whose whole core relaxes, by 0.29 eV for S (6%; 6 molecules; 0.05 eV in the final-state part alone), 0.05 eV for C (1%; 10 molecules; 0.03 eV in the final-state part alone), 0.19 eV for Ta (6%; 3 molecules; 0.07 eV in the final-state part alone) and 0.04 eV for N (1%; 8 molecules; 0.02 eV in the final-state part alone). In tests on Al, Cu or Ru, a line moved by 0.02 eV on average and 0.07 at most with the holes twice as far apart, at the same coverage (6 holes, in PBEsol); by 0.01 eV on average and 0.02 at most with a finer k-mesh (6 holes, in PBEsol); by 0.04 eV on average and 0.14 at most with a cutoff of 600 eV and exact projectors (6 holes, in r²SCAN). At the top of a tall species the holes' distance moved one by 0.11 eV. No thicker slab of a metal was tested. No shift of a surface species from a free molecule was checked against measurements, and such a one also has the error of the face's vacuum level. The lines are for this coverage, and include the field of the species in the other cells. In three PBEsol tests outside metals, a quarter of the coverage moved a line by 0.14 to 0.37 eV, or 14 to 27% of the species' change to the vacuum level. A line also depends on its structure: bonds 0.02 Å shorter moved one molecule's Hf 4f by 0.22 eV.", "substrate": {"about": "Its own lines are of a hole in a supercell of 128 atoms of the bulk crystal, at the slab's calculated lattice. The scales' crystals have lattices of their own, so even a pure metal's line can differ a little from the one that sets its scale.", "doubt": "Ta's levels in the clean slab's middle lie 0.8 eV higher than the bulk's, from the Fermi level in r²SCAN. So the slab is probably too thin, or too distorted, and its lines and shifts may be off by as much.", "binding_energy_eV": {"Ta 4f7/2": {"r²SCAN": 24.02, "RPBE": 23.92, "PBEsol": 23.89}, "N 1s": {"r²SCAN": 398.42, "RPBE": 398.45, "PBEsol": 398.64}}, "clean_face's_work_function_eV": {"r²SCAN": 3.28, "RPBE": 3.18, "PBEsol": 3.49}, "work_function_with_the_species_in_r²SCAN_eV": 3.27}, "lines": [{"line": "S 2p3/2", "atom": "S1", "which_is": "S in thiophene, bonded to 2 C, and to Ta of the surface", "atoms_like_it_with_itself": 1, "bond_lengths_ang": {"C": [1.87, 1.88], "surface Ta": [2.62]}, "height_over_the_clean_face's_outermost_heavy_atom_ang": 1.8, "binding_energy_eV": {"r²SCAN": 163.4, "RPBE": 163.4, "PBEsol": 163.42}, "shifts": [{"from": "free thiophene's S bonded to 2 C", "eV": {"r²SCAN": -3.16, "RPBE": -3.2, "PBEsol": -2.99}, "initial-state_part_in_r²SCAN_eV": -0.27, "final-state_part_in_r²SCAN_eV": -2.89}], "in_r²SCAN": {"bader_charge_without_and_with_the_hole_e": [-0.15, -0.17], "species'_gain_of_bader_electrons_with_the_hole": 0.71, "correction_for_the_hole's_images_already_included_eV": -0.01}}, {"line": "C 1s", "atom": "C2", "which_is": "C in thiophene, bonded to H, C and S, and to Ta of the surface", "atoms_like_it_with_itself": 2, "bond_lengths_ang": {"H": [1.09], "C": [1.48], "S": [1.87], "surface Ta": [2.31]}, "height_over_the_clean_face's_outermost_heavy_atom_ang": 1.6, "binding_energy_eV": {"r²SCAN": 284.65, "RPBE": 284.62, "PBEsol": 284.7}, "shifts": [{"from": "free thiophene's C bonded to H, C and S", "eV": {"r²SCAN": -2.79, "RPBE": -2.84, "PBEsol": -2.63}, "initial-state_part_in_r²SCAN_eV": -0.27, "final-state_part_in_r²SCAN_eV": -2.52}], "in_r²SCAN": {"bader_charge_without_and_with_the_hole_e": [-0.36, -1.1], "species'_gain_of_bader_electrons_with_the_hole": 0.69, "correction_for_the_hole's_images_already_included_eV": -0.01}}, {"line": "C 1s", "atom": "C3", "which_is": "C in thiophene, bonded to H and 2 C, and to Ta of the surface", "atoms_like_it_with_itself": 2, "bond_lengths_ang": {"H": [1.09], "C": [1.36, 1.49], "surface Ta": [2.72]}, "height_over_the_clean_face's_outermost_heavy_atom_ang": 1.8, "binding_energy_eV": {"r²SCAN": 284.81, "RPBE": 284.73, "PBEsol": 284.82}, "shifts": [{"from": "free thiophene's C bonded to H and 2 C", "eV": {"r²SCAN": -2.35, "RPBE": -2.44, "PBEsol": -2.21}, "initial-state_part_in_r²SCAN_eV": 0.52, "final-state_part_in_r²SCAN_eV": -2.87}], "in_r²SCAN": {"bader_charge_without_and_with_the_hole_e": [-0.14, -1.29], "species'_gain_of_bader_electrons_with_the_hole": 0.76, "correction_for_the_hole's_images_already_included_eV": 0.0}}, {"line": "Ta 4f7/2", "atom": "Ta4", "which_is": "surface Ta bonded to 5 N, and to 2 C of the species", "atoms_like_it_with_itself": 1, "bond_lengths_ang": {"N": [2.19, 2.19, 2.2, 2.21, 2.32], "species C": [2.71, 2.72]}, "height_over_the_clean_face's_outermost_heavy_atom_ang": -0.6, "binding_energy_eV": {"r²SCAN": 23.93, "RPBE": 23.8, "PBEsol": 23.77}, "shifts": [{"from": "the substrate's own line", "eV": {"r²SCAN": -0.09, "RPBE": -0.12, "PBEsol": -0.12}, "initial-state_part_in_r²SCAN_eV": -0.16, "final-state_part_in_r²SCAN_eV": 0.07}], "in_r²SCAN": {"bader_charge_without_and_with_the_hole_e": [1.85, 1.35], "correction_for_the_hole's_images_already_included_eV": 0.0}}, {"line": "Ta 4f7/2", "atom": "Ta5", "which_is": "surface Ta bonded to 5 N, and to C of the species", "atoms_like_it_with_itself": 2, "bond_lengths_ang": {"N": [2.18, 2.21, 2.22, 2.27, 2.3], "species C": [2.31]}, "height_over_the_clean_face's_outermost_heavy_atom_ang": -0.6, "binding_energy_eV": {"r²SCAN": 23.88, "RPBE": 23.71, "PBEsol": 23.66}, "shifts": [{"from": "the substrate's own line", "eV": {"r²SCAN": -0.15, "RPBE": -0.21, "PBEsol": -0.23}, "initial-state_part_in_r²SCAN_eV": -0.22, "final-state_part_in_r²SCAN_eV": 0.07}], "in_r²SCAN": {"bader_charge_without_and_with_the_hole_e": [1.96, 1.44], "correction_for_the_hole's_images_already_included_eV": 0.0}}, {"line": "Ta 4f7/2", "atom": "Ta6", "which_is": "surface Ta bonded to 5 N, and to S of the species", "atoms_like_it_with_itself": 1, "bond_lengths_ang": {"N": [2.19, 2.2, 2.22, 2.24, 2.25], "species S": [2.62]}, "height_over_the_clean_face's_outermost_heavy_atom_ang": -0.7, "binding_energy_eV": {"r²SCAN": 23.9, "RPBE": 23.75, "PBEsol": 23.71}, "shifts": [{"from": "the substrate's own line", "eV": {"r²SCAN": -0.12, "RPBE": -0.17, "PBEsol": -0.18}, "initial-state_part_in_r²SCAN_eV": -0.2, "final-state_part_in_r²SCAN_eV": 0.08}], "in_r²SCAN": {"bader_charge_without_and_with_the_hole_e": [1.9, 1.38], "correction_for_the_hole's_images_already_included_eV": 0.0}}], "agreement_of_the_functionals": {"shifts_whose_sign_they_agree_on": 5, "shifts_whose_sign_they_disagree_on": 0, "other_shifts_within_0.1_eV_of_zero_in_one_or_more": 1, "their_mean_span": "0.14 eV, or 9% of the shifts' mean size"}, "clean_face's_top_atoms'_binding_energies_in_r²SCAN_eV": ["Ta bonded to 5 N, 0.7 Å deep: 23.85"], "structure": {"about": "In Å, with z along the outward normal. The atoms with lines are numbered, and the rest of the species and the slab's nearest atoms follow.", "cell_ang": [[12.409, 0.0, 0.0], [0.0, 12.409, 0.0], [0.0, 0.0, 18.0]], "atoms": ["S1 0.00 0.00 0.00", "C2 -1.86 0.09 -0.17", "C3 -1.31 -2.28 0.04", "Ta4 -2.49 -2.39 -2.41", "Ta5 -2.47 0.62 -2.34", "Ta6 0.74 0.66 -2.43", "C -2.27 -1.32 0.07", "C 0.10 -1.87 -0.19", "H -1.53 -3.32 0.27", "H -3.30 -1.53 0.33", "H -2.23 0.77 0.60", "H 0.76 -2.24 0.59", "N -3.90 2.22 -1.99", "N -2.39 -2.63 -4.58", "N -3.91 -4.00 -1.96", "N 2.26 -0.87 -2.02", "N 0.70 0.47 -4.62", "N -0.87 -0.90 -2.53", "N -4.08 -0.89 -2.11", "N 2.28 2.23 -2.13", "N -0.84 2.25 -2.35", "N -2.40 0.84 -4.59", "Ta 0.76 -2.38 -2.35", "N -0.84 -4.03 -2.38", "Ta -3.81 -0.89 -4.43", "Ta 2.10 2.22 -4.48", "Ta -5.42 -2.53 -2.47", "Ta -0.66 2.18 -4.53", "Ta -5.41 0.75 -2.46", "Ta 2.34 -0.91 -4.40", "Ta 3.72 0.59 -2.47", "Ta -4.06 -3.98 -4.43", "Ta -1.05 -0.89 -4.62", "Ta -4.07 2.19 -4.42", "Ta -2.50 -5.56 -2.48", "Ta -2.50 3.80 -2.48"]}, "run_times": ["the ground state of a slab in VASP, in PBEsol and then RPBE and then r²SCAN (105 atoms): 1,906 s on 16 vCPUs (AMD EPYC).", "a core hole of a slab in VASP, in PBEsol and then RPBE and then r²SCAN, 6 runs (105 atoms): 1,613 to 4,175 s each on 16 vCPUs (AMD EPYC, Intel Xeon)."]}